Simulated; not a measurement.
{"property": "core-level binding energies and their shifts (XPS)", "surface": "hydroxylated monoclinic HfO₂(-111), with 2.3 terminal OH and 2.3 bridging OH per nm²", "species": "W(CO)6 (hexacarbonyltungsten), adsorbed whole. 3 of its O are each bonded to 1 Hf of the surface; 1 of its C is bonded to 1 O of the surface. It accepts 1 hydrogen bond. Within the slab 1 O–H bond opened and 1 O–H bond formed.", "structure_from": "r²SCAN+rVV10 in our DFT code relaxed it, after a search with a learned potential. It's the lowest structure found in which the adsorbate stays whole, and its reactions, which may lead lower, weren't searched for. In that functional it lies at -1.26 eV from the clean slab and the free adsorbate.", "series": ["Core levels after adsorption of the metal carbonyls on hydroxylated monoclinic HfO₂(-111), with 2.3 terminal OH and 2.3 bridging OH per nm², changing the metal", "Core levels after adsorption of compounds of W on hydroxylated monoclinic HfO₂(-111), with 2.3 terminal OH and 2.3 bridging OH per nm², changing the ligands", "Core levels after adsorption of W(CO)6 on hydroxylated crystalline oxides, changing the oxide", "Core levels after adsorption of W(CO)6 on hydroxylated HfO₂, changing its form and face", "Core levels after adsorption of W(CO)6 on the metals, nitrides and oxides that meet in selective deposition, changing the surface", "Core levels after adsorption of W(CO)6 on monoclinic HfO₂(-111), changing how the surface is ended"], "slab": "The slab was cut from the bulk crystal, with 3 trilayers, of which the lowest is held. Water was split on it, at places that were sought with the learned potential PET-MAD and ranked in r²SCAN+rVV10. Its back has the same ending, which is held too. Here its cell has 12 H, 84 O, 36 Hf, W and 6 C in all, on 1.31 nm², which makes 0.76 of the added species per nm². A terminal OH can lean over to bridge two Hf at almost no change of energy, so an adsorbate can move it. On the like face of ZrO₂ every OH is bridging.", "definition": "A binding energy is the energy that takes one electron out of that atom's core shell, with the other electrons relaxed and the nuclei held, as in the main line of an X-ray photoelectron spectrum (XPS). It counts from the clean face's vacuum level, with the substrate's own lines held where they are on the clean face, as spectra are aligned in practice. A measured spectrum counts from the sample's Fermi level, and so lies several eV lower, so it's the distances between the lines here, the substrate's included, that compare with one. A shift is this line less the other, so that a positive one is a higher binding energy. Its initial-state part is the change in the depth of the shell's Kohn–Sham level without a hole, and its final-state part is the rest, which is negative where the hole is better screened. Satellites, multiplets and vibrations are left out.", "method": "Plane-wave PAW DFT in VASP 6.6.1, in r²SCAN, HSE06 and PBEsol, all on that one structure, with a cutoff of 450 eV, real-space projectors, Gaussian smearing of 0.05 eV, the Γ point, and the Coulomb kernel cut off across the vacuum. The PAW files are H, O, Hf_sv_GW, W_sv_GW and C. Each energy is the difference of two self-consistent total energies, with and without the hole (ΔSCF). The hole is spherical and has no spin, and the rest of the core is frozen. The runs have no spin. The electron leaves the slab. Our own classical correction turns the thin slab, with a hole in every cell, into a thick solid with one hole. It treats the hole as a charge in a layered dielectric (after Komsa and Pasquarello, Phys. Rev. Lett. 110, 095505, 2013), whose permittivity is the slab's own answer to a field in r²SCAN. With a hole the bands' fillings are held, with few or no empty bands, so VASP's warnings of too few bands and of their order are expected. The energy is minimised until a step gains under 3 meV, or for at most 16 steps (twice, if those still gain over 30), in PBEsol from the ground state's orbitals, and then in each other functional from the last one's. That aims at the state which grows out of the ground state, though where the hole pulls an empty level down, electrons can drift into it. Charges are Bader's, from critic2, and count the hole's own. They're only a rough guide to a shift, since a hole makes its atom's basin swell, and the border between two atoms of one element moves easily. So a species' gain of Bader electrons overstates what the hole draws from the slab, most of all where its atom is bonded to the surface. A bond here is a distance within about 0.4 Å of the sum of two covalent radii.", "scale": "The calculation gives only differences, so each functional is made to match one measured line of each element, which no shift depends on: W 4f7/2 at 31.4 eV from the Fermi level in tungsten (as given by the X-Ray Data Booklet), with HSE06 made to match r²SCAN on a smaller cell of it; O 1s at 539.9 eV in H2O gas (as given by Ozaki et al., 2016); C 1s at 290.84 eV in CH4 gas (as given by Wang and Chong, 2025); Hf 4f7/2 at 14.2 eV from the Fermi level in hafnium (as given by the X-Ray Data Booklet), with HSE06 made to match r²SCAN on HfCl4 gas instead. ", "known_errors": "Our lab check was on OH, water and small molecules on oxides, half of them on TiO₂. r²SCAN missed 14 measured shifts between two lines of one element in one sample by 0.30 eV on average, or 11% of their mean size (HSE06 by 0.31 eV and PBEsol by 0.29 eV), and by 1.1 at most, and had the right sign in 14 of the 14 of 0.2 eV or more. It missed 4 distances between lines of unlike elements by 0.34 eV on average, or 0.16% (HSE06 by 0.26 eV and PBEsol by 0.53 eV), and by 0.5 at most. That met our own marks. It had no case like this one, with such a species on this sort of substrate, so these values' errors may be larger. A transition metal's own line in a compound is less sure: r²SCAN missed 6 measured shifts of Ti, Cr, Fe and Co between gases by 0.45 eV on average, or 18% (HSE06 by 0.30 eV). The scale of W and Hf is set in a metallic crystal, and carries over to other materials less well. On such scales r²SCAN's binding energies of gases were off from measurements by -0.1 to +0.1 eV for Sn, -1.2 to -0.3 eV for Ti, -1.1 to -0.3 eV for Cr, +0.3 to +0.4 eV for Fe and +0.2 to +0.9 eV for Co (at most 0.3%), and no other element was tested. A distance between such a line and another element's has that error too, and shifts between like compounds should be surer. On the molecules by which we chose the PAW files, r²SCAN's shifts differed on average from those of all-electron PySCF, whose whole core relaxes, by 0.07 eV for W (1%; 4 molecules; 0.03 eV in the final-state part alone), 0.03 eV for O (2%; 8 molecules; 0.05 eV in the final-state part alone), 0.05 eV for C (1%; 10 molecules; 0.03 eV in the final-state part alone) and 0.04 eV for Hf (2%; 3 molecules; 0.25 eV in the final-state part alone). In tests on a few insulators and semiconductors, a line moved by 0.03 eV on average and 0.16 at most with the holes twice as far apart, at the same coverage (21 holes, in PBEsol); by 0.03 eV on average and 0.10 at most with a thicker slab (9 holes, in PBEsol); by 0.01 eV on average and 0.08 at most with a finer k-mesh (15 holes, in PBEsol); by 0.03 eV on average and 0.13 at most with a cutoff of 600 eV and exact projectors (9 holes, in r²SCAN). Between our thin slabs of one compound, the distance of the substrate's own lines from each other varies by up to about 0.4 eV (0.7 in SrTiO₃). No shift of a surface species from a free molecule was checked against measurements, and such a one also has the error of the face's vacuum level. The lines are for this coverage, and include the field of the species in the other cells. In three PBEsol tests outside metals, a quarter of the coverage moved a line by 0.14 to 0.37 eV, or 14 to 27% of the species' change to the vacuum level. A line also depends on its structure: bonds 0.02 Å shorter moved one molecule's Hf 4f by 0.22 eV.", "substrate": {"about": "Its own lines are of a hole on one atom near the clean slab's middle, which is only 5 Å under its outermost atoms, moved by their initial-state shifts to the mean of that element's atoms there.", "binding_energy_eV": {"Hf 4f7/2": {"r²SCAN": 21.33, "HSE06": 21.31, "PBEsol": 20.97}, "O 1s": {"r²SCAN": 535.2, "HSE06": 535.2, "PBEsol": 535.35}}, "standard_deviation_of_those_atoms'_levels_in_r²SCAN_eV": {"Hf": 0.05, "O": 0.21}, "electronic_permittivity_in_the_slab's_middle_in_r²SCAN": 4.5, "change_of_the_vacuum_level_from_the_clean_face's_in_r²SCAN_eV": 0.36}, "lines": [{"line": "W 4f7/2", "atom": "W1", "which_is": "W in W(CO)6, bonded to 6 C", "atoms_like_it_with_itself": 1, "bond_lengths_ang": {"C": [1.99, 2.01, 2.02, 2.04, 2.07, 2.21]}, "height_over_the_clean_face's_outermost_heavy_atom_ang": 2.1, "binding_energy_eV": {"r²SCAN": 36.52, "HSE06": 36.3, "PBEsol": 36.42}, "in_r²SCAN": {"bader_charge_without_and_with_the_hole_e": [1.59, 1.3], "species'_gain_of_bader_electrons_with_the_hole": 0.16, "correction_for_the_hole's_images_already_included_eV": 2.86}}, {"line": "O 1s", "atom": "O2", "which_is": "O in W(CO)6, bonded to C, and to Hf of the surface", "atoms_like_it_with_itself": 1, "bond_lengths_ang": {"C": [1.28], "surface Hf": [2.22]}, "height_over_the_clean_face's_outermost_heavy_atom_ang": 0.6, "binding_energy_eV": {"r²SCAN": 536.51, "HSE06": 536.51, "PBEsol": 536.57}, "shifts": [{"from": "the substrate's own line", "eV": {"r²SCAN": 1.31, "HSE06": 1.32, "PBEsol": 1.23}, "initial-state_part_in_r²SCAN_eV": 0.8, "final-state_part_in_r²SCAN_eV": 0.51}], "in_r²SCAN": {"bader_charge_without_and_with_the_hole_e": [-1.24, -0.75], "species'_gain_of_bader_electrons_with_the_hole": 0.26, "correction_for_the_hole's_images_already_included_eV": 2.7}}, {"line": "O 1s", "atom": "O3", "which_is": "O in W(CO)6, bonded to C, and to Hf of the surface", "atoms_like_it_with_itself": 2, "bond_lengths_ang": {"C": [1.17], "surface Hf": [2.49]}, "height_over_the_clean_face's_outermost_heavy_atom_ang": 0.6, "binding_energy_eV": {"r²SCAN": 538.14, "HSE06": 538.11, "PBEsol": 538.12}, "shifts": [{"from": "the substrate's own line", "eV": {"r²SCAN": 2.94, "HSE06": 2.91, "PBEsol": 2.77}, "initial-state_part_in_r²SCAN_eV": 2.57, "final-state_part_in_r²SCAN_eV": 0.37}], "in_r²SCAN": {"bader_charge_without_and_with_the_hole_e": [-1.24, -0.76], "species'_gain_of_bader_electrons_with_the_hole": 0.15, "range_of_the_like_atoms'_initial-state_shifts_from_this_one_eV": [0.0, 0.11], "correction_for_the_hole's_images_already_included_eV": 2.81}}, {"line": "C 1s", "atom": "C4", "which_is": "C in W(CO)6, bonded to O and W, and to O of the surface", "atoms_like_it_with_itself": 1, "bond_lengths_ang": {"O": [1.28], "W": [2.21], "surface O": [1.32]}, "height_over_the_clean_face's_outermost_heavy_atom_ang": 0.5, "doubt": "Its energy was slow to settle, probably as electrons drifted into a level that the hole pulls down. So every functional's value may include some or all of that transfer, and a measured line may be split, or lie higher. ", "binding_energy_eV": {"r²SCAN": 292.25, "HSE06": 292.56, "PBEsol": 292.23}, "in_r²SCAN": {"bader_charge_without_and_with_the_hole_e": [1.2, 0.36], "species'_gain_of_bader_electrons_with_the_hole": 0.7, "correction_for_the_hole's_images_already_included_eV": 2.76}}, {"line": "O 1s", "atom": "O5", "which_is": "O in W(CO)6, bonded to C", "atoms_like_it_with_itself": 1, "bond_lengths_ang": {"C": [1.15]}, "height_over_the_clean_face's_outermost_heavy_atom_ang": 4.5, "binding_energy_eV": {"r²SCAN": 537.91, "HSE06": 537.93, "PBEsol": 537.89}, "shifts": [{"from": "the substrate's own line", "eV": {"r²SCAN": 2.71, "HSE06": 2.73, "PBEsol": 2.54}, "initial-state_part_in_r²SCAN_eV": 2.17, "final-state_part_in_r²SCAN_eV": 0.54}], "in_r²SCAN": {"bader_charge_without_and_with_the_hole_e": [-1.14, -0.69], "species'_gain_of_bader_electrons_with_the_hole": 0.16, "correction_for_the_hole's_images_already_included_eV": 2.97}}, {"line": "O 1s", "atom": "O6", "which_is": "O in W(CO)6, bonded to C", "atoms_like_it_with_itself": 2, "bond_lengths_ang": {"C": [1.16]}, "hydrogen_bonds": ["accepted from O, 2.07 Å from the H"], "height_over_the_clean_face's_outermost_heavy_atom_ang": 2.2, "binding_energy_eV": {"r²SCAN": 538.32, "HSE06": 538.34, "PBEsol": 538.27}, "shifts": [{"from": "the substrate's own line", "eV": {"r²SCAN": 3.12, "HSE06": 3.15, "PBEsol": 2.93}, "initial-state_part_in_r²SCAN_eV": 2.63, "final-state_part_in_r²SCAN_eV": 0.49}], "in_r²SCAN": {"bader_charge_without_and_with_the_hole_e": [-1.18, -0.71], "species'_gain_of_bader_electrons_with_the_hole": 0.15, "correction_for_the_hole's_images_already_included_eV": 2.88}}, {"line": "C 1s", "atom": "C7", "which_is": "C in W(CO)6, bonded to O and W", "atoms_like_it_with_itself": 5, "bond_lengths_ang": {"O": [1.17], "W": [1.99]}, "height_over_the_clean_face's_outermost_heavy_atom_ang": 1.1, "binding_energy_eV": {"r²SCAN": 291.62, "HSE06": 291.98, "PBEsol": 291.6}, "in_r²SCAN": {"bader_charge_without_and_with_the_hole_e": [0.75, 0.17], "species'_gain_of_bader_electrons_with_the_hole": 0.18, "range_of_the_like_atoms'_initial-state_shifts_from_this_one_eV": [-0.4, 0.12], "correction_for_the_hole's_images_already_included_eV": 2.86}}, {"line": "Hf 4f7/2", "atom": "Hf8", "which_is": "surface Hf bonded to 6 O, and to O of the species", "atoms_like_it_with_itself": 3, "bond_lengths_ang": {"O": [2.06, 2.07, 2.12, 2.15, 2.2, 2.28], "species O": [2.22]}, "height_over_the_clean_face's_outermost_heavy_atom_ang": -1.6, "binding_energy_eV": {"r²SCAN": 21.41, "HSE06": 21.42, "PBEsol": 21.05}, "shifts": [{"from": "the substrate's own line", "eV": {"r²SCAN": 0.09, "HSE06": 0.11, "PBEsol": 0.07}, "initial-state_part_in_r²SCAN_eV": 0.07, "final-state_part_in_r²SCAN_eV": 0.02}], "in_r²SCAN": {"bader_charge_without_and_with_the_hole_e": [2.66, 2.78], "range_of_the_like_atoms'_initial-state_shifts_from_this_one_eV": [-0.01, 0.13], "correction_for_the_hole's_images_already_included_eV": 2.5}}, {"line": "O 1s", "atom": "O9", "which_is": "surface O bonded to 2 Hf, and to C of the species", "atoms_like_it_with_itself": 1, "bond_lengths_ang": {"Hf": [2.11, 2.28], "species C": [1.32]}, "height_over_the_clean_face's_outermost_heavy_atom_ang": -0.7, "binding_energy_eV": {"r²SCAN": 536.71, "HSE06": 536.7, "PBEsol": 536.79}, "shifts": [{"from": "the substrate's own line", "eV": {"r²SCAN": 1.51, "HSE06": 1.51, "PBEsol": 1.44}, "initial-state_part_in_r²SCAN_eV": 1.04, "final-state_part_in_r²SCAN_eV": 0.47}], "in_r²SCAN": {"bader_charge_without_and_with_the_hole_e": [-1.3, -0.78], "correction_for_the_hole's_images_already_included_eV": 2.63}}, {"line": "O 1s", "atom": "O10", "which_is": "surface O bonded to 2 H and Hf", "atoms_like_it_with_itself": 1, "bond_lengths_ang": {"H": [0.97, 0.97], "Hf": [2.26]}, "hydrogen_bonds": ["donated to O, 2.07 Å from the H"], "height_over_the_clean_face's_outermost_heavy_atom_ang": 0.2, "binding_energy_eV": {"r²SCAN": 539.54, "HSE06": 539.56, "PBEsol": 539.37}, "shifts": [{"from": "the substrate's own line", "eV": {"r²SCAN": 4.33, "HSE06": 4.36, "PBEsol": 4.02}, "initial-state_part_in_r²SCAN_eV": 2.32, "final-state_part_in_r²SCAN_eV": 2.01}], "in_r²SCAN": {"bader_charge_without_and_with_the_hole_e": [-1.31, null], "correction_for_the_hole's_images_already_included_eV": 2.63}}], "agreement_of_the_functionals": {"shifts_whose_sign_they_agree_on": 6, "shifts_whose_sign_they_disagree_on": 0, "other_shifts_within_0.1_eV_of_zero_in_one_or_more": 1, "their_mean_span": "0.16 eV, or 7% of the shifts' mean size"}, "clean_face's_top_atoms'_binding_energies_in_r²SCAN_eV": ["O bonded to H and Hf, 0.0 Å deep: 535.96", "Hf bonded to 7 O, 1.9 Å deep: 21.28", "Hf bonded to 7 O, 2.2 Å deep: 21.59", "O bonded to H and 2 Hf, 0.6 Å deep: 536.22", "O bonded to 3 Hf, 1.3 Å deep: 534.75", "O bonded to 3 Hf, 1.2 Å deep: 535.15", "Hf bonded to 6 O, 1.9 Å deep: 21.52", "O bonded to 4 Hf, 2.8 Å deep: 535.51", "O bonded to 3 Hf, 2.0 Å deep: 534.75", "O bonded to 3 Hf, 1.7 Å deep: 535.11", "O bonded to 3 Hf, 3.2 Å deep: 535.19"], "structure": {"about": "In Å, with z along the outward normal. The atoms with lines are numbered, and the rest of the species and the slab's nearest atoms follow.", "cell_ang": [[11.87, 0.0, 0.0], [-4.945, 11.033, 0.0], [0.0, 0.0, 26.0]], "atoms": ["W1 0.00 0.00 0.00", "O2 -1.87 2.06 -1.52", "O3 2.40 -1.45 -1.46", "C4 -0.83 1.32 -1.57", "O5 0.82 -1.88 2.44", "O6 2.04 2.42 0.15", "C7 1.48 -0.89 -0.99", "Hf8 -2.16 2.27 -3.71", "O9 -0.28 1.37 -2.77", "O10 0.92 4.17 -1.90", "C 0.54 -1.20 1.56", "C -1.37 -1.18 -0.88", "O -2.16 -1.72 -1.54", "C -1.38 0.85 1.30", "O -2.11 1.28 2.06", "C 1.31 1.52 0.22", "H 0.07 3.82 -1.60", "H 1.62 3.77 -1.37", "O -1.08 1.37 -5.23", "O -0.82 3.84 -3.89", "Hf 0.65 0.41 -4.40", "O -3.92 2.31 -4.89", "O -3.04 0.32 -3.51", "O -3.22 4.15 -3.28", "Hf 1.15 4.39 -4.14", "Hf -2.63 -1.71 -3.97", "Hf 3.48 -1.44 -3.70", "H 1.02 -3.67 -1.60", "O 3.12 4.01 -3.39", "O 2.42 0.47 -3.33", "O -0.59 -1.16 -3.90", "O 2.55 -3.40 -3.49", "O -3.88 -3.30 -3.28", "O 1.57 2.44 -4.78", "O 0.06 6.21 -3.87", "H -4.57 0.10 -1.53", "O 0.22 -3.61 -2.12", "O 5.20 -2.22 -2.72", "O -1.52 -3.54 -4.08", "Hf -5.13 0.68 -4.01"]}, "run_times": ["the ground state of a slab in VASP, in PBEsol and then r²SCAN and then HSE06, with its answer to a field (139 atoms): 3,561 s on 16 vCPUs (AMD EPYC).", "a core hole of a slab in VASP, in PBEsol and then r²SCAN and then HSE06, 10 runs (139 atoms): 2,104 to 4,409 s each on 16 vCPUs (AMD EPYC, Intel Xeon)."]}